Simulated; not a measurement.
{"conductor": "Os2Al3 (Os2Al3 type)", "space_group": "I4/mmm (139)", "shape": "a free-standing wire along [110]", "atoms_in_the_bare_cut's_repeat": "Al6Os4", "nominal_diameter_nm_at_r²SCAN's_lattice": 0.63, "series": ["The wires of Os2Al3 (Os2Al3 type) along [110]"], "about": "The ballistic conductance counts the channels that are open along the current, with the atoms at rest. It's the most that this perfect periodic structure could pass, with ideal contacts, and isn't a resistivity: a real line conducts far less once it's longer than a mean free path, and roughness can scatter its surface's states most.", "method": "Plane-wave PAW DFT in VASP, in r²SCAN, PBEsol, RPBE and PBEsol+SOC, at 450 eV, with the datasets Al and Os, about 11 Å of vacuum and no dipole correction. The structure is r²SCAN's, and in PBEsol and RPBE it's scaled evenly to that method's own bulk volume, without being relaxed again. PBEsol+SOC adds spin–orbit coupling to PBEsol's converged potential, without further self-consistency. The self-consistent run, which gives the work function, has a Gaussian smearing of 0.06 eV, and k-points that span 60 Å or more. In its fixed potential we took the bands and their slopes at 70 k-points in r²SCAN, on a mesh that is 6 times as fine near the Fermi level. Our own script then continued each level linearly across its cell of that mesh, found the chemical potential at 300 K, and averaged the number of open channels over the electrons' energies. The bulk's values are calculated likewise, along the same direction. The nominal diameter and cross-section are those of a cylinder that holds the conductor's atoms at the bulk's mean volume for an atom. The excess energy is at 0 K, over as much of the bulk crystal as its atoms make. 1 fΩ m² is 10⁻¹⁵ Ω m², and one quantum is 77.5 µS.", "structure_found_by": "Of the round cuts of about this diameter through the crystal, we took the one that breaks the fewest bonds for its girth and keeps near the formula, by a count of bonds and not by DFT. It keeps r²SCAN's bulk lattice along its axis, in the shortest repeat. PBEsol relaxed all its atoms, both as cut and from a shaken start with no symmetry. The shaken one ended 0.638 eV lower, and r²SCAN then relaxed that. Longer repeats and other packings weren't searched, so it needn't be the lowest form, and a real wire might reconstruct or break up. r²SCAN's relaxation has 0.1 eV of smearing, and k-points that span 80 Å or more. With those it also tried a start with parallel moments and one with mixed signs. No moment of 0.1 μB stayed that lowers the cell by 3 meV. r²SCAN's final run at that structure had no spin and a conductance along [110] of 0.759 per fΩ m². Another start ended 6 meV lower, with a largest moment of 0.10 μB and a conductance along [110] of 0.742 per fΩ m². On k-points that span 150 Å, a new start gained 7.1 meV at best. We then relaxed it once more, from that other start, with those k-points and the final run's smearing, and with each stage taking the last one's density. It then lay 7 meV below the first of those two states. The results are all at this last structure, where the other methods start from its moments, and take a start from larger ones only if it ends over 3 meV lower. Another magnetic order may be lower still.", "tests": "Our sums gave free electrons' exact conductance within 1% in one, two and three dimensions, but they can miscount at a node or a small gap, usually upwards, unless the mesh there is very fine. Several metals' bulk conductances are within about 1% of those that a second code, our DFT code, gave by another method, and CoSi's and CuAl2's within 3%. A finer mesh moved most tested bulks' by at most about 1%. In six wires, of Cu, Ru, Mo, NiAl, CoSi and NbAs, a cutoff of 600 eV, 5 Å more vacuum or denser k-points in the self-consistent run moved r²SCAN's conductance by at most 1.3%, its excess energy by 0.2% and its work function by 0.09 eV (2%). Two other settings matter more. ", "lab_check": "The conductance hasn't been checked against measurements. The work functions missed our check, on 24 clean faces of ten elements, in films of 1.5 nm or more, against Derry, Kern and Worth's recommended values (as arXiv:1902.07811 quotes them). On average r²SCAN's were 0.28 eV (5.9%) off, PBEsol's 0.20 eV (4.2%) and RPBE's 0.41 eV (8.7%), mostly too low, where our mark was 5%. Their changes between faces were 38 to 43% off, against a mark of 35%, though about 89% had the right sign.", "doubts": ["Some of these results are doubtful; see the notes after them."], "results": {"r²SCAN": {"ballistic_conductance_along": {"[110]": {"in_quanta_of_2e2_over_h": 2.98, "per_area_of_the_cross_section_per_fOhm_m2": 0.741, "the_bulk's_per_fOhm_m2": 0.558, "over_the_bulk's": 1.33, "quanta_with_the_chemical_potential_shifted_by_eV": {"-0.2": 2.88, "-0.1": 2.99, "+0.1": 3.25, "+0.2": 3.99}, "percent_in_the_up_spin": 49, "conductivity_over_the_bulk's_if_all_states_had_one_lifetime": 1.2}}, "density_of_states_at_the_chemical_potential_per_eV_and_atom_of_the_conductor": 0.403, "the_bulk's_density_of_states": 0.296, "work_function_eV": 4.15, "excess_energy_eV_per_atom": 1.373, "excess_energy_per_nominal_surface_J_m2": 2.53, "moments_in_the_atoms'_spheres_muB": {"least": 0.0, "most": 0.1, "sum": 0.4}}, "PBEsol": {"lengths_scaled_by": 0.9995, "ballistic_conductance_along": {"[110]": {"in_quanta_of_2e2_over_h": 3.07, "per_area_of_the_cross_section_per_fOhm_m2": 0.765, "the_bulk's_per_fOhm_m2": 0.579, "over_the_bulk's": 1.32, "quanta_with_the_chemical_potential_shifted_by_eV": {"-0.2": 2.93, "-0.1": 3.0, "+0.1": 3.8, "+0.2": 3.69}, "conductivity_over_the_bulk's_if_all_states_had_one_lifetime": 1.03}}, "density_of_states_at_the_chemical_potential_per_eV_and_atom_of_the_conductor": 0.724, "the_bulk's_density_of_states": 0.339, "work_function_eV": 4.17, "excess_energy_eV_per_atom": 1.378, "excess_energy_per_nominal_surface_J_m2": 2.55, "moments_in_the_atoms'_spheres_muB": "none"}, "RPBE": {"lengths_scaled_by": 1.0121, "ballistic_conductance_along": {"[110]": {"in_quanta_of_2e2_over_h": 3.03, "per_area_of_the_cross_section_per_fOhm_m2": 0.737, "the_bulk's_per_fOhm_m2": 0.557, "over_the_bulk's": 1.32, "quanta_with_the_chemical_potential_shifted_by_eV": {"-0.2": 2.83, "-0.1": 3.0, "+0.1": 3.63, "+0.2": 3.74}, "conductivity_over_the_bulk's_if_all_states_had_one_lifetime": 1.04}}, "density_of_states_at_the_chemical_potential_per_eV_and_atom_of_the_conductor": 0.707, "the_bulk's_density_of_states": 0.349, "work_function_eV": 4.05, "excess_energy_eV_per_atom": 1.172, "excess_energy_per_nominal_surface_J_m2": 2.11, "moments_in_the_atoms'_spheres_muB": "none"}, "PBEsol+SOC": {"lengths_scaled_by": 0.9995, "ballistic_conductance_along": {"[110]": {"in_quanta_of_2e2_over_h": 2.37, "per_area_of_the_cross_section_per_fOhm_m2": 0.591, "the_bulk's_per_fOhm_m2": 0.554, "over_the_bulk's": 1.07, "quanta_with_the_chemical_potential_shifted_by_eV": {"-0.2": 2.82, "-0.1": 1.81, "+0.1": 4.12, "+0.2": 2.77}, "conductivity_over_the_bulk's_if_all_states_had_one_lifetime": 0.826}}, "density_of_states_at_the_chemical_potential_per_eV_and_atom_of_the_conductor": 0.745, "the_bulk's_density_of_states": 0.395}}, "agreement_on_the_conductance_per_area": {"[110]": {"range_across_methods_as_percent_of_their_mean": 25, "it_is": "above the bulk's in every method"}}, "inside_the_wire": {"about": "In r²SCAN. The shares of the conductance along [110] weigh each state by its projections on the atoms' spheres, which favour d orbitals.", "a_bond_joins_atoms_of_the_ideal_cut_within_A": 3.2, "percent_of_the_bulk's_bonds_lost": 43, "mean_change_in_a_bond's_length_percent": 0.2, "widest_distance_across_between_nuclei_A": 5.6, "percent_of_atoms_that_lost_a_bond": 100, "percent_of_the_conductance_on_those": 100}, "structure_in_r²SCAN": {"repeat_A": [[4.3928, 0.0, 0.0]], "currents'_directions": {"[110]": [1.0, 0.0, 0.0]}, "atoms_A": [["Al", 0.429, 2.874, 7.338], ["Al", 1.785, 5.636, 7.339], ["Os", 2.609, 3.249, 6.0], ["Os", 2.609, 3.248, 8.677], ["Os", -0.395, 5.261, 6.001], ["Os", -0.395, 5.261, 8.677], ["Al", 0.419, 3.034, 9.858], ["Al", 0.419, 3.034, 4.819], ["Al", 1.795, 5.475, 9.858], ["Al", 1.795, 5.475, 4.82]], "their_moments_muB": [0.0, 0.0, 0.1, 0.1, 0.1, 0.1, 0.0, 0.0, 0.0, 0.0]}, "notes_on_the_results": {"doubts": ["It has moments in r²SCAN, unlike the bulk in these runs. r²SCAN tends to overestimate a metal's moments, so they may be too large or spurious.", "The methods differ by over half on the largest moment, which is part of their spread.", "In r²SCAN two starts ended in different states of the spins, and this is the lowest that we found.", "In PBEsol+SOC the conductance changes by over half within 0.1 eV of the chemical potential, so a small error in the levels would move it much."]}, "run_times": ["r²SCAN relaxation of a bulk crystal, in VASP, 2 runs (5 atoms): 570 to 587 s each on 16 vCPUs (AMD EPYC, Intel Xeon).", "r²SCAN bands of a bulk crystal, in VASP (5 atoms): 2,963 s on 32 vCPUs (AMD EPYC).", "PBEsol relaxation of a bulk crystal, in VASP, 2 runs (5 atoms): 87 to 147 s each on 16 vCPUs (AMD EPYC).", "PBEsol bands of a bulk crystal, in VASP (5 atoms): 611 s on 32 vCPUs (AMD EPYC).", "RPBE relaxation of a bulk crystal, in VASP, 2 runs (5 atoms): 107 to 230 s each on 16 vCPUs (AMD EPYC).", "RPBE bands of a bulk crystal, in VASP (5 atoms): 566 s on 32 vCPUs (AMD EPYC).", "PBEsol bands with spin–orbit coupling of a bulk crystal, in VASP (5 atoms): 3,142 s on 32 vCPUs (Intel Xeon).", "PBEsol relaxation of a wire, in VASP, 2 runs (10 atoms): 184 to 263 s each on 16 vCPUs (AMD EPYC, Intel Xeon).", "r²SCAN relaxation of a wire, in VASP (10 atoms): 234 s on 16 vCPUs (AMD EPYC).", "r²SCAN single point of a wire, in VASP, 7 runs (10 atoms): 88 to 662 s each on 16 vCPUs (AMD EPYC, Intel Xeon).", "r²SCAN bands of a wire, in VASP, 2 runs (10 atoms): 731 to 1,298 s each on 16 vCPUs (AMD EPYC, Intel Xeon).", "r²SCAN single point of a bulk crystal, in VASP (5 atoms): 1,070 s on 16 vCPUs (AMD EPYC).", "PBEsol bands of a wire, in VASP, 2 runs (10 atoms): 236 to 422 s each on 16 vCPUs (AMD EPYC).", "PBEsol single point of a bulk crystal, in VASP (5 atoms): 477 s on 16 vCPUs (AMD EPYC).", "RPBE bands of a wire, in VASP, 2 runs (10 atoms): 304 to 526 s each on 16 vCPUs (Intel Xeon).", "RPBE single point of a bulk crystal, in VASP (5 atoms): 365 s on 16 vCPUs (Intel Xeon).", "PBEsol bands with spin–orbit coupling of a wire, in VASP, 2 runs (10 atoms): 932 to 1,167 s each on 16 vCPUs (AMD EPYC, Intel Xeon).", "r²SCAN relaxation and then bands of a wire, in VASP (10 atoms): 2,057 s on 16 vCPUs (AMD EPYC).", "PBEsol single point of a wire, in VASP (10 atoms): 130 s on 16 vCPUs (AMD EPYC).", "RPBE single point of a wire, in VASP (10 atoms): 84 s on 16 vCPUs (AMD EPYC)."]}